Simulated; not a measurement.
{"formula": "Mn2PdCuSb2", "space_group": "R3m", "property": "Mössbauer parameters", "of": {"nucleus": "121Sb"}, "method": {"name": "r²SCAN", "program": "dft", "known_error": "In our tests its isomer shifts missed 16 measured ones by 0.5 mm/s on average, and its quadrupole couplings missed 83 measured ones of various elements, three of them Sb's, by 10% in the median."}, "notes": ["The parameters are for atoms at rest. Velocities are for the γ ray of 37.13 keV. The coupling is eQVzz, for the ground level's tabulated quadrupole moment Q of −543 mb (Stone, IAEA, INDC(NDS)-0833, 2021). A site's number counts its element's sites in the structure's order.", "The hyperfine field rests on the calculated magnetic order, leaves out its orbital and dipolar parts, and isn't given as a value. At Sb in Pd₂MnSb it was 15% too large (Phys. Rev. C 13, OSTI 7362589).", "The isomer shift is against InSb, from the density at the nucleus by a straight line that is fitted to the measured shifts of 16 sites. In our tests that line put InSb itself at +0.47 mm/s, and not at zero. How well it ranks similar crystals hasn't been tested.", "Spin–orbit coupling is left out, which can move the gradients at and beside Sb. In our tests it moved some heavy elements' by next to nothing, and Bi's in Bi₂Se₃ by over half.", "The gradients are those of the magnetic state, whose order, uneven filling of the orbitals or slight distortion can give a site a gradient or an asymmetry that the structure's symmetry forbids.", "The remaining notes are on the crystal's structure and ground state.", "r²SCAN can give a metal moments that are too large, or that the real one lacks, and can choose the wrong order.", "r²SCAN's large moments on Mn made several metals' volumes over 5% too large in our tests."], "caution": "Some of these results are doubtful; see the notes after them.", "structure": {"cell": {"a": 4.346, "c": 21.388}, "sites": [["Mn", "3a", 0, 0, 0], ["Mn", "3a", 0, 0, 0.5], ["Pd", "3a", 0, 0, 0.6249], ["Cu", "3a", 0, 0, 0.1248], ["Sb", "3a", 0, 0, 0.2474], ["Sb", "3a", 0, 0, 0.7513]], "relaxed_in": "r²SCAN", "starting_structure": "a calculated one from the Alexandria database"}, "values": {"sites": {"Sb1": {"isomer_shift_mm_per_s": 1.18, "quadrupole_coupling_mm_per_s": -0.62, "Vzz_1e21_V_per_m2": 1.42, "asymmetry": 0, "Vzz_axis": "along c (towards a neighbouring Cu)", "contact_hyperfine_field_T": null}, "Sb2": {"isomer_shift_mm_per_s": 1.11, "quadrupole_coupling_mm_per_s": 0.76, "Vzz_1e21_V_per_m2": -1.73, "asymmetry": 0, "Vzz_axis": "along c (towards a neighbouring Pd)", "contact_hyperfine_field_T": null}}, "mean_isomer_shift_mm_per_s": 1.15}, "ground_state": {"method": "r²SCAN", "program": "dft", "energy_above_hull_meV_per_atom": 3, "magnetic_order": "ferromagnetic"}, "notes_on_the_results": {"notes": ["At Sb1, a coarser mesh of k-points changes the quadrupole coupling by 0.06 mm/s.", "At Sb1 the calculation gives a contact hyperfine field of +67.5 T, counted as positive along the crystal's net spin moment.", "At Sb2 the calculation gives a contact hyperfine field of +83.1 T, counted as positive along the crystal's net spin moment.", "By Löwdin's projections, Sb1's valence shell holds 1.69 s and 3.96 p electrons, of which the p orbital along the axis of Vzz holds 1.33 electrons, and the two across it 1.31 each on average; Sb2's valence shell holds 1.72 s and 4.11 p electrons, of which the p orbital along the axis of Vzz holds 1.36 electrons, and the two across it 1.38 each on average. These counts move charge from anions to cations, so they compare only between sites with like neighbours, and to about 0.03 electron. In our tests an imbalance of under 0.2 electron followed the gradient poorly. In a few test crystals an s electron was worth about −19 mm/s of shift, and a p electron +1."]}, "run_times": {"this_property": ["r²SCAN single point with electric field gradients, 2 runs (6 atoms, spin-polarised): 69 s (1,728 k-points) and 2.2 min (4,000 k-points) on 16 vCPUs (Intel Xeon).", "r²SCAN single point (6 atoms, 864 k-points, spin-polarised): 2.3 min on 4 vCPUs (Intel Xeon).", "Together these used 63 vCPU-minutes."]}}